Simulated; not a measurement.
{"formula": "Lu3B5O12", "space_group": "Pmna", "property": "point defect", "of": {"defect": "Si on B's site", "site": ["B", "4h", 0, 0.4628, 0.1492]}, "method": {"name": "r²SCAN supercell at one k-point, searched from several starting structures in PBEsol, corrected for its size, and set against HSE06's band edges", "program": "VASP 6.6.1, with our DFT code for the band edges and the permittivity, and pydefect 0.10.1 for the correction"}, "notes": ["The remaining notes are on the crystal's structure and ground state.", "The measured crystal that matches it was made under high pressure, and may be only metastable at normal pressure.", "The gap in r²SCAN is typically 20 to 30% too narrow, by our tests."], "caution": "Some of these results are doubtful; see the notes after them.", "values": {"host_band_gap_eV": 7.17, "stable_charges": [1], "further_charges_may_be_stable": true, "transition_levels": [], "formation_energy_with_fermi_level_at_valence_band_top_eV": {"+1": -3.4}, "formation_energy_with_fermi_level_in_mid_gap_eV": 0.19, "growth_for_these_energies": {"favours_the_defect": "most", "chemical_potentials_from_elements_at_0_K_eV": {"Si": -0.65, "B": -0.18}, "in_equilibrium_with": ["solid LuBO₃ (structure by analogy)", "solid B₆O from the Materials Project", "solid SiO₂ from the Materials Project"]}}, "structure": {"cell": {"a": 12.728, "b": 4.573, "c": 12.424}, "sites": [["Lu", "4e", 0.1322, 0, 0], ["Lu", "8i", 0.1354, 0.0028, 0.3064], ["B", "4f", 0.3384, 0.5, 0], ["B", "4h", 0, 0.4575, 0.3736], ["B", "4h", 0, 0.4628, 0.1492], ["B", "8i", 0.2019, 0.4677, 0.8491], ["O", "4g", 0.25, 0.66, 0.25], ["O", "4h", 0, 0.2394, 0.6398], ["O", "4h", 0, 0.242, 0.0697], ["O", "4h", 0, 0.3043, 0.2613], ["O", "8i", 0.0949, 0.3396, 0.855], ["O", "8i", 0.0959, 0.335, 0.4257], ["O", "8i", 0.2041, 0.2215, 0.1517], ["O", "8i", 0.2331, 0.3087, 0.5644]], "relaxed_in": "r²SCAN", "starting_structure": "a measured one from the Crystallography Open Database"}, "ground_state": {"method": "r²SCAN", "program": "our DFT code", "energy_above_hull_meV_per_atom": 0, "magnetic_order": "none"}, "notes_on_the_results": {"notes": ["Charges from +1 to −1 were calculated, in a supercell of 160 atoms whose images lie 9.1 Å apart. There, at one mean-value k-point, away from Γ, VASP relaxed 14 defect structures with PBEsol, and then, with r²SCAN, the best at each charge that the defect held. A relaxation stops, often at its first step in the second functional, once it is predicted to gain under 4 meV more in the first or 8 meV in the second, and that gain is counted. One that runs out of steps may have up to 50 meV left. The size correction (after Kumagai and Oba) uses a static permittivity of 9.6 to 10.1 by axis. Of three sites it is on the one that is lowest at a charge of +1, by 0.77 and 1.09 eV in PBEsol. Its other charges were started only there, and on another site its levels may differ. Of the four sites that B has, only three were calculated.", "Aligned by the mean electrostatic potential, HSE06's valence-band top lies 0.87 eV below r²SCAN's, and its conduction-band bottom 0.42 eV above r²SCAN's, whose gap is 5.88 eV with the supercell's settings. Unless it is said below, a deep level stays put while those edges move, so its depth changes by that edge's shift.", "At a charge of +1, it has 4 O at 1.58 to 1.65 Å, where B had 4 O at 1.41 to 1.57 Å. At a charge of −1, it has 4 O at 1.73 to 1.83 Å, where B had 4 O at 1.41 to 1.57 Å, and lies 0.4 Å off the site, and one O atom has moved 1.0 Å off its site.", "The following capture's numbers are only for information, and aren't settled, since the energy of one of its two charges isn't. At a charge of 0 the defect can capture a hole from the valence-band top, which frees 6.41 eV. The atoms then move, by 3.1 amu^½ Å in mass-weighted distance, and give 3.16 eV to phonons, so the emission peaks at 3.25 eV. Of that relaxation, 0.31 eV is the correction for the cell's size, mostly for the ions' polarisation beyond it. The motion and its forces are only those within the cell. By the forces that set off that motion, the phonons' mean energy is 73 meV, and so the Huang–Rhys factor is 43. That makes the band 1.13 eV wide at half its height in the cold, and 1.20 eV at 300 K. The two states' parabolas cross 0.84 eV up, which is the classical barrier to capture without light. Any error in HSE06's gap passes into these energies. This capture is at the level (+1/0), 6.41 eV above the valence-band top and 0.76 eV below the conduction-band bottom. That isn't among the levels above, since the state at a charge of 0 misses being stable by 0.09 eV where it comes nearest. In that state the electron traps itself. 32% of its orbital is on one B, with 24% on one Lu and 23% in all on three O nearby. The B's 4 bonds to O, of 1.42 to 1.54 Å, change by between −0.03 and +0.78 Å. The B moves 0.65 Å relative to those neighbours. A bond breaks between one B and one O, which part from 1.49 to 2.27 Å.", "At a charge of −1, but for the move of the conduction-band bottom to HSE06's, electrons are bound hardly more deeply than in the perfect crystal, if at all, and may lie on the host. So that charge isn't counted. Whether a charge more negative than +1 is stable isn't known, since that turns on an energy that this method can't give.", "These numbers aren't settled, and are only for information. With the Fermi level at the valence-band top, the formation energy came out at 3.01 eV at a charge of 0 and 9.22 eV at −1. Counted from the valence-band top, the runs put the level (+1/−1) at 6.31 eV.", "O₂ is taken as no richer than at 1000 K and 1 bar, and all else is at 0 K. With the Fermi level less than 3.40 eV above the valence-band top its energy is below zero, so it would form until it had pushed the Fermi level back.", "Only the nearest neighbours are listed, so longer bonds may be left out. HSE06 often makes so wide a gap too narrow, by a few tenths of an eV or, in the widest, by over 2 eV, so levels may lie further from one edge or both than is given, and one just inside the true gap may be missed. The edges' error also passes into the formation energies of charged states, and of those with a shallow or localised carrier."], "on_the_method": {"known_error": "Twenty donors' levels were 0.15 eV from measured ones on average, but the seven deeper than 0.1 eV were 0.4 off and the worst 1.4; formation energies were 0.5 eV off for Schottky and Frenkel pairs, nearly all in halides, and a like calculation of neutral oxygen vacancies was 0.8 eV off."}}, "run_times": {"this_property": ["Our DFT code, r²SCAN single point (80 atoms, 12 k-points): 9 s on 16 vCPUs (AMD EPYC).", "Our DFT code, HSE06 single point with band energies (80 atoms, 8 k-points, bands at 2 k-points): 5.3 min on 32 vCPUs (Intel Xeon).", "Our DFT code, r²SCAN single point with band energies (80 atoms, 32 k-points, bands at 4 k-points): 22 s on 16 vCPUs (AMD EPYC).", "Our DFT code, r²SCAN DFPT Γ-point phonons, permittivity and Born charges with their ground state (80 atoms, 12 k-points, further k-points of its own for the field's response): 4.2 min on 16 vCPUs (AMD EPYC).", "pydefect, finite-size charge corrections, 23 runs: 2 to 12 s each on 4 vCPUs, summing to 99 s.", "Its runs, timed or not, include those on the perfect crystal, and any on an element, but not those behind its hull of competing phases."]}}